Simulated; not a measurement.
{"material": "amorphous Sn₅₁Al₃₀Si₁₉ oxide", "family": "amorphous oxide semiconductors", "design": {"base": "Sn", "second": "Al", "second_percent": 30, "third": "Si", "third_percent": 19, "fourth": null, "fourth_percent": 0}, "nominal_atomic_percent": {"Al": 10.53, "O": 64.91, "Si": 6.67, "Sn": 17.89}, "method": "One cell of this glass, which learned potentials quenched from the melt and DFT then relaxed. One cell's values scatter about the glass's. Springs kept the hot anions from pairing. So fast a quench leaves more disorder than a real glass has, and the composition may really crystallise or unmix. VASP then calculated the cells in r²SCAN+rVV10 at one k-point, without spin. A cell counts as relaxed if no force is over 0.15 eV/Å. A learned potential proposes how the ions follow a strain or a field, and directions in which it slides are pinned. That can leave one cell's modulus a fifth too high. The moduli are Voigt's averages, an upper bound. Neighbours are counted within 1.32 times the cation's usual distance to its three nearest anions, and their means are over the cations. The mean bond length averages each kind of bond's median. The formation energy is from the elements' crystals and molecules, whose runs had their own cutoff and k-meshes, with no correction. The electrons' responses are plain r²SCAN's. The spectrum is of independent electrons on a finer mesh, with the empty bands raised by HSE06's shift. Tauc's line is fitted where α is 30,000 to 200,000 per cm, and no gap is given where it ends well below the cells' lowest transitions. The index is at 633 nm, from ε∞ in a finite field, with that spectrum's dispersion.", "check_against_measurements": {"summary": "Against measurements on dense films and bulk glasses of oxides and oxynitrides, this method's mean error, and its root-mean-square error in a change, were: density 1% low and 5% (45 cases); Young's modulus 18% low and 21% (29 cases); index 1% high and 3% (34 cases); dielectric constant κ 3% low and 37% (76 cases); Tauc gap 13% low and 23% (31 cases, and 1 with no value). Over amorphous materials of all sorts, they were 1% high and 2% for 50 bond lengths, and 1% high and 13% for 53 coordination numbers. No formation energy or thermal conductivity was compared.", "properties": {"density": {"bar": "met", "least_change_taken_as_resolved": "12%"}, "Young's modulus": {"bar": "missed, with an error in a change of 21% (23% among films), against a bar of 11% and 64% for predicting no change", "least_change_taken_as_resolved": "26%"}, "refractive index": {"bar": "missed, with an error in a change of 4.1% among films, against a bar of 3.5% and 19% for predicting no change", "least_change_taken_as_resolved": "7%"}, "dielectric constant κ": {"bar": "missed, with an error in a change of 37% (45% among films), against a bar of 15% and 90% for predicting no change", "least_change_taken_as_resolved": "57%"}, "mean bond length": {"bar": "missed, with an error in a change of 2.7% among films, against a bar of 2% and 22% for predicting no change", "least_change_taken_as_resolved": "4%"}, "mean coordination number": {"bar": "missed, with an error in a change of 13% (15% among films), against a bar of 10% and 69% for predicting no change", "least_change_taken_as_resolved": "17%"}}}, "atoms_in_the_cell": {"Al": 10, "O": 65, "Si": 7, "Sn": 18}, "density_g_per_cm3": 4.962, "youngs_modulus_gpa": 109.91, "mean_coordination": 5.171, "mean_bond_length_angstrom": 1.932, "formation_energy_ev_per_atom": -2.341, "static_dielectric_constant": 11.779, "refractive_index": 1.858, "bulk_modulus_gpa": 107.851, "shear_modulus_gpa": 41.315, "electronic_dielectric_constant": 3.345, "hse06_gap_between_levels_at_gamma_ev": 3.07, "failures": [], "structure_from_the_learned_potential": {"cubic_cell_side_angstrom": 10.696, "positions_angstrom": {"Al": [[1.417, 7.714, 2.222], [1.299, 3.321, 3.392], [9.127, 8.815, 2.236], [0.971, 7.124, 9.779], [5.706, 5.756, 9.266], [10.331, 1.256, 8.176], [3.472, 8.115, 9.924], [10.194, 8.805, 7.511], [6.542, 1.525, 1.123], [9.466, 10.224, 5.266]], "O": [[10.675, 0.509, 4.335], [7.465, 3.705, 10.152], [4.0, 2.628, 6.437], [2.887, 8.596, 2.11], [10.017, 9.459, 9.307], [2.718, 2.385, 3.997], [5.932, 3.056, 4.628], [8.655, 1.24, 9.027], [0.752, 7.662, 7.927], [4.976, 7.234, 10.396], [6.417, 8.315, 2.881], [2.646, 6.592, 9.251], [0.119, 8.826, 1.757], [1.774, 8.673, 10.228], [3.236, 2.861, 1.319], [8.679, 7.777, 7.869], [2.04, 0.315, 1.079], [1.178, 6.55, 0.871], [5.292, 5.68, 4.402], [4.606, 0.444, 7.52], [3.689, 5.071, 7.105], [10.076, 8.546, 5.603], [4.015, 0.186, 2.759], [0.932, 7.34, 3.808], [5.431, 8.903, 5.618], [8.986, 7.403, 3.439], [6.389, 0.836, 2.801], [7.736, 9.878, 5.743], [4.849, 4.6, 10.312], [7.342, 6.448, 9.78], [2.356, 10.332, 5.553], [6.641, 10.638, 0.261], [9.644, 2.735, 7.49], [5.155, 0.746, 5.077], [8.229, 8.565, 0.71], [3.065, 2.814, 9.592], [10.177, 5.957, 5.428], [9.596, 5.198, 1.502], [0.619, 1.125, 9.742], [1.31, 4.784, 2.569], [10.006, 6.641, 9.858], [6.649, 1.912, 7.167], [3.936, 9.086, 8.523], [8.166, 2.262, 1.504], [0.746, 4.09, 10.667], [7.287, 6.775, 5.707], [5.248, 1.778, 10.338], [8.902, 5.093, 8.04], [9.506, 0.101, 0.982], [1.169, 4.726, 7.383], [3.062, 7.627, 5.993], [8.457, 1.974, 4.311], [8.027, 3.997, 5.915], [4.16, 9.681, 0.249], [8.658, 10.086, 3.42], [7.844, 4.444, 3.408], [6.791, 5.945, 1.748], [0.491, 3.198, 4.975], [5.585, 3.015, 1.656], [5.596, 6.953, 7.757], [1.386, 1.843, 7.315], [10.139, 10.571, 6.983], [0.429, 2.279, 2.185], [6.18, 4.497, 7.956], [6.785, 9.541, 8.668]], "Si": [[10.246, 7.273, 4.568], [0.477, 5.094, 1.218], [5.24, 1.6, 6.496], [8.754, 6.445, 8.919], [4.425, 3.169, 0.179], [7.544, 3.278, 4.546], [3.292, 10.062, 1.623]], "Sn": [[1.568, 2.343, 0.345], [7.898, 4.264, 1.285], [6.445, 10.034, 4.127], [7.039, 6.423, 3.738], [6.506, 7.662, 0.818], [5.572, 5.484, 6.319], [2.234, 6.473, 7.268], [4.672, 2.012, 3.36], [6.915, 8.356, 6.956], [8.298, 10.24, 9.973], [10.058, 4.307, 6.388], [7.775, 3.178, 8.258], [3.715, 9.405, 6.539], [1.495, 1.349, 5.374], [2.699, 3.369, 7.729], [5.158, 10.61, 9.403], [0.523, 10.058, 0.15], [9.453, 1.248, 2.729]]}}, "structure_relaxed_by_dft": {"cubic_cell_side_angstrom": 10.683, "positions_angstrom": {"Al": [[1.426, 7.687, 2.223], [1.307, 3.327, 3.404], [9.124, 8.813, 2.229], [0.965, 7.114, 9.762], [5.688, 5.757, 9.245], [10.328, 1.255, 8.174], [3.46, 8.098, 9.908], [10.18, 8.792, 7.5], [6.558, 1.526, 1.106], [9.452, 10.214, 5.267]], "O": [[10.657, 0.509, 4.337], [7.458, 3.7, 10.142], [3.99, 2.618, 6.441], [2.894, 8.572, 2.111], [10.011, 9.438, 9.294], [2.717, 2.385, 4.005], [5.907, 3.088, 4.602], [8.65, 1.234, 9.029], [0.749, 7.648, 7.914], [4.954, 7.219, 10.387], [6.389, 8.324, 2.869], [2.639, 6.581, 9.229], [0.131, 8.807, 1.759], [1.772, 8.66, 10.213], [3.272, 2.829, 1.338], [8.665, 7.775, 7.86], [2.042, 0.309, 1.086], [1.182, 6.539, 0.86], [5.248, 5.716, 4.382], [4.606, 0.429, 7.511], [3.676, 5.058, 7.091], [10.057, 8.538, 5.598], [4.008, 0.192, 2.768], [0.928, 7.317, 3.805], [5.421, 8.895, 5.595], [8.969, 7.402, 3.431], [6.378, 0.847, 2.781], [7.727, 9.873, 5.746], [4.827, 4.6, 10.276], [7.32, 6.455, 9.758], [2.356, 10.324, 5.554], [6.637, 10.615, 0.266], [9.627, 2.725, 7.49], [5.173, 0.761, 5.068], [8.223, 8.549, 0.708], [3.069, 2.788, 9.596], [10.159, 5.952, 5.436], [9.596, 5.164, 1.507], [0.622, 1.121, 9.74], [1.342, 4.779, 2.56], [9.988, 6.635, 9.854], [6.64, 1.912, 7.176], [3.915, 9.077, 8.515], [8.181, 2.261, 1.494], [0.77, 4.07, 10.654], [7.282, 6.762, 5.692], [5.254, 1.767, 10.319], [8.887, 5.091, 8.03], [9.496, 0.08, 0.997], [1.156, 4.705, 7.38], [3.049, 7.609, 5.972], [8.431, 1.975, 4.299], [8.012, 3.999, 5.906], [4.159, 9.665, 0.253], [8.644, 10.075, 3.419], [7.825, 4.458, 3.403], [6.791, 5.965, 1.731], [0.482, 3.202, 4.974], [5.617, 3.036, 1.624], [5.571, 6.946, 7.733], [1.381, 1.838, 7.321], [10.138, 10.558, 6.979], [0.444, 2.276, 2.197], [6.17, 4.497, 7.941], [6.769, 9.521, 8.659]], "Si": [[10.225, 7.262, 4.562], [0.49, 5.081, 1.214], [5.235, 1.591, 6.499], [8.738, 6.444, 8.908], [4.442, 3.167, 0.176], [7.526, 3.287, 4.536], [3.295, 10.042, 1.632]], "Sn": [[1.583, 2.325, 0.367], [7.875, 4.262, 1.29], [6.447, 10.04, 4.122], [7.01, 6.433, 3.725], [6.482, 7.681, 0.808], [5.554, 5.465, 6.296], [2.219, 6.453, 7.247], [4.663, 2.026, 3.338], [6.898, 8.338, 6.941], [8.291, 10.216, 9.956], [10.037, 4.298, 6.386], [7.765, 3.182, 8.249], [3.71, 9.378, 6.525], [1.488, 1.349, 5.377], [2.699, 3.362, 7.738], [5.15, 10.589, 9.391], [0.524, 10.042, 0.153], [9.447, 1.249, 2.729]]}}, "run_times": ["melt and quench on the learned potential PET-MAD-S 1.6 (with VASP's single points, to correct its pressure), 6 runs (100 to 102 atoms): 2,628 to 4,649 s each on 16 vCPUs (AMD EPYC, Intel Xeon).", "r²SCAN+rVV10 relaxation in VASP, 6 runs (100 to 102 atoms): 263 to 697 s each on 16 vCPUs (AMD EPYC, Intel Xeon).", "r²SCAN response to a field in VASP, 4 runs (100 to 102 atoms): 771 to 1,670 s each on 16 vCPUs (AMD EPYC, Intel Xeon).", "r²SCAN+rVV10 force constants in VASP, 4 runs (100 to 102 atoms): 641 to 770 s each on 16 vCPUs (AMD EPYC, Intel Xeon).", "r²SCAN+rVV10 elastic constants in VASP, 6 runs (100 to 102 atoms): 965 to 1,516 s each on 16 vCPUs (AMD EPYC, Intel Xeon).", "HSE06 levels in VASP, 4 runs (100 to 102 atoms): 180 to 262 s each on 16 vCPUs (AMD EPYC).", "r²SCAN optical spectrum in VASP, 4 runs (100 to 102 atoms): 716 to 1,563 s each on 16 vCPUs (AMD EPYC, Intel Xeon)."]}